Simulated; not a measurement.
{"formula": "Cs2SrVCl6", "space_group": "Fm-3m", "property": "band gap", "method": {"name": "HSE06, without phonons or spin–orbit coupling", "program": "dft", "known_error": "In our tests on 44 magnetic insulators of 3d metals, HSE06 missed the measured gap, mostly an edge of absorption, by 0.7 eV on average, and was usually too wide."}, "notes": ["Whether the gap is direct is judged in the zone of the magnetic cell, which is twice as large as the crystal's primitive cell and folds its bands.", "Excitations within a partly filled d shell can absorb light far below this gap.", "The remaining notes are on the crystal's structure and ground state.", "r²SCAN+U+rVV10 can choose the wrong magnetic order, or give one to a crystal that really has none."], "structure": {"cell": {"a": 10.602}, "sites": [["Cs", "8c", 0.25, 0.25, 0.25], ["Sr", "4a", 0, 0, 0], ["V", "4b", 0.5, 0.5, 0.5], ["Cl", "24e", 0.2652, 0, 0]], "relaxed_in": "r²SCAN+U+rVV10 (U = 1 eV on V)", "starting_structure": "a calculated one from the Alexandria database"}, "values": {"band_gap_eV": 4.31, "gap_type": "direct", "least_direct_gap_eV": 4.31, "sizes_of_the_largest_moments_within_atomic_spheres_μB": {"V": 2.5}}, "ground_state": {"method": "r²SCAN+U+rVV10", "program": "dft", "energy_above_hull_meV_per_atom": 22, "band_gap_eV": 3.25, "magnetic_order": "antiferromagnetic"}, "notes_on_the_results": {"notes": ["The remaining notes are on the crystal's structure and ground state.", "The spins lie 7.5 Å or more apart and hardly couple, so they would be paramagnetic at all but the lowest temperatures."]}, "run_times": {"this_property": ["HSE06 single point with band energies (20 atoms, 8 k-points, bands at 4 k-points, spin-polarised): 59 s on 16 vCPUs (Intel Xeon)."]}}